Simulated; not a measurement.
{"material": "PdSbSe", "space_group": "P2_13 (198)", "method": "Plane-wave PAW DFT in our DFT code, on a perfect, fully ordered crystal, which may really be disordered, or stable only at another pressure or temperature. The main method, r²SCAN, relaxed it at 0 K within its space group, and searched its primitive cell for a lower electronic or magnetic state. Its Fermi surface is in r²SCAN, PBEsol, LAK (the meta-GGA of Lebeda, Aschebrock and Kümmel), HSE06 and r²SCAN with spin–orbit coupling, all from that structure and any moments, with no further search. Spin–orbit coupling is left out unless it's named. The interpolated bands were cut into sheets at a row of energies, for a thermal mean at 295 K, and Chambers's formula was summed over the electrons' semiclassical orbits on them, without magnetic breakdown. Except in any section on phonons, the scattering isn't calculated. Every state is assumed to have either the same mean free path λ or the same relaxation time, whose size then cancels from the weak-field Hall coefficient. In r²SCAN with spin–orbit coupling the sheets are the program's coarser ones, since the run with the usual ones failed. The Hall tensors for assumed scattering in r²SCAN with spin–orbit coupling, at 295 K, and any bands' parts of them, come instead from further runs, in which our own code summed the weak-field limit of Chambers's formula over the sheets' triangles, with no orbits. Those sheets were cut at the usual accuracy, though in r²SCAN with spin–orbit coupling without the program's optional refinement.", "definitions": "The Hall tensor R is that of E = (R B) × J, and is negative for electrons. Its mean is a third of its trace. The Hall density is 1/|eR|, from that mean, and counts the carriers only for a single round pocket. ρλ is the resistivity times an equal path, and its mean is that of the mean conductivity. The Hall mobility is the size of the mean R over the mean resistivity, so in an anisotropic metal it mixes directions. It's left out where the anisotropy is extreme, or puts it above the mobility for every choice of axes. The ballistic conductance is per area of the named plane. x lies along a, y in the plane of a and b, and z at right angles to both.", "tests": "Our tests, as shares of a Hall tensor's largest component (or of 0.5e-10 m³/C, if that is more), for assumed scattering: in the main method, finer meshes and sheets moved about 4,000 metals' tensors at 0 K by a median 0.3%, about one in 100 by over 10%, and the worst by 56%. Our own sum over the triangles stands in for the orbits where the usual sheets failed, where ρλ differs over tenfold between directions, or where the tensors at 0 and 295 K lie very far apart. In PBEsol, VASP with BoltzTraP2 repeated 131 cells of up to 8 atoms within a median 2.5% for equal paths and 5% for equal times, though a tenth were over about 20% off, and the worst 73%. The finer settings moved the mean transverse magnetoresistance at 100 T nm by a median 0.3% of itself and up to 20%, where it's over 0.001%. HSE06's k-mesh is twice as coarse as the others', and neither it nor the phonons' meshes were tested.", "lab_check": "Our Hall coefficients missed their lab check, which was fixed beforehand for equal paths. In 15 nonmagnetic compounds at room temperature, two of them silicides and none an aluminide, the main method's differed from the measured ones by a median 59%, with one sign wrong, and 5 of 14 elements' signs were wrong too. For equal times the compounds' differed by 57%, with no sign wrong. With the phonons' own scattering they differed by 39%, with no sign wrong, in the 14 that gave a value. Most of the measurements are of films or were read off figures, and three doubtful ones were left out. Other studies of three of our worst misses, which we looked for only afterwards, differ from those used by up to tenfold and lie nearer to ours, so these figures may overstate our errors up to twofold.", "series": ["Crystals in P2_13 with 4 Sb, 4 Se and 4 X in the primitive cell: Hall coefficients", "Crystals in P2_13 with 4 Pd, 4 Se and 4 X in the primitive cell: Hall coefficients", "Crystals in P2_13 with 4 Pd, 4 Sb and 4 X in the primitive cell: Hall coefficients"], "doubts": ["Some of these results are doubtful; see the notes after them."], "with_the_phonons'_scattering": "Its phonons weren't calculated, so its stability is unchecked too.", "Hall_coefficient_at_295_K_for_assumed_scattering_1e-10_m3_C": {"r²SCAN": {"equal_mean_free_paths": 4.97, "equal_relaxation_times": -8.24}, "PBEsol": {"equal_mean_free_paths": 4.45, "equal_relaxation_times": -6.06}, "LAK": {"equal_mean_free_paths": 5.82, "equal_relaxation_times": -9.91}, "HSE06": {"equal_mean_free_paths": 6.3, "equal_relaxation_times": -8.62}, "r²SCAN with spin–orbit coupling": {"equal_mean_free_paths": 4.74, "equal_relaxation_times": -8.53}}, "its_mean_for_equal_paths": {"sign": "All 5 methods with a value have it positive, though they share that assumption.", "range_across_methods_1e-10_m3_C": 1.85, "as_percent_of_their_mean_size": 35.0, "equal_times_give_the_opposite_sign_in": ["r²SCAN", "PBEsol", "LAK", "HSE06", "r²SCAN with spin–orbit coupling"]}, "by_band_in_r²SCAN_for_equal_paths": {"about": "The bands near the Fermi level, upwards in energy, but for those with next to no part. Two that a screw axis sticks together on a face of the zone count as one.", "bands": [{"percent_of_the_conductivity": 63.9, "part_of_the_mean_Hall_coefficient_1e-10_m3_C": 11.1}, {"percent_of_the_conductivity": 36.1, "part_of_the_mean_Hall_coefficient_1e-10_m3_C": -6.09}]}, "magnetoresistance": {"about": "The rise of the resistivity in a field, in % and to no finer than 0.001, for equal paths. It depends only on the field times the path. A mean is over fields and currents along x, y and z. These values have no lab check.", "transverse_mean": {"r²SCAN": {"100 T nm": 1.8, "1000 T nm": 60.0}, "PBEsol": {"100 T nm": 1.8, "1000 T nm": 59.0}, "LAK": {"100 T nm": 1.7, "1000 T nm": 62.0}, "HSE06": {"100 T nm": 1.8, "1000 T nm": 64.0}, "r²SCAN with spin–orbit coupling": {"100 T nm": 2.0, "1000 T nm": 64.0}}, "longitudinal_mean": {"r²SCAN": {"100 T nm": 0.86, "1000 T nm": 24.0}, "PBEsol": {"100 T nm": 0.84, "1000 T nm": 24.0}, "LAK": {"100 T nm": 0.8, "1000 T nm": 20.0}, "HSE06": {"100 T nm": 0.94, "1000 T nm": 24.0}, "r²SCAN with spin–orbit coupling": {"100 T nm": 0.86, "1000 T nm": 20.0}}}, "Fermi_surface": {"r²SCAN": {"rho_lambda_1e-16_ohm_m2": 25.9, "mean_speed_1e5_m_s": 4.45, "ballistic_conductance_1e15_S_m2": {"(001)": 0.301, "(110)": 0.283, "(111)": 0.285}}, "PBEsol": {"rho_lambda_1e-16_ohm_m2": 23.6, "mean_speed_1e5_m_s": 4.49, "ballistic_conductance_1e15_S_m2": {"(001)": 0.331, "(110)": 0.309, "(111)": 0.314}}, "LAK": {"rho_lambda_1e-16_ohm_m2": 29.4, "mean_speed_1e5_m_s": 4.47, "ballistic_conductance_1e15_S_m2": {"(001)": 0.263, "(110)": 0.251, "(111)": 0.25}}, "HSE06": {"rho_lambda_1e-16_ohm_m2": 27.8, "mean_speed_1e5_m_s": 5.11, "ballistic_conductance_1e15_S_m2": {"(001)": 0.281, "(110)": 0.265, "(111)": 0.265}}, "r²SCAN with spin–orbit coupling": {"rho_lambda_1e-16_ohm_m2": 26.0, "mean_speed_1e5_m_s": 4.38, "ballistic_conductance_1e15_S_m2": {"(001)": 0.298, "(110)": 0.282, "(111)": 0.284}}}, "at_0_K": {"Hall_coefficient_1e-10_m3_C": {"r²SCAN": {"equal_mean_free_paths": 5.55, "equal_relaxation_times": -7.62}}, "largest_change_of_a_component_with_finer_meshes_and_sheets_in_r²SCAN": {"equal_mean_free_paths": {"1e-10_m3_C": 0.011, "percent_of_the_largest_component": 0.2}, "equal_relaxation_times": {"1e-10_m3_C": 0.016, "percent_of_the_largest_component": 0.2}}}, "copper_calculated_likewise": {"Hall_coefficient_at_295_K_1e-10_m3_C": {"with_the_phonons'_scattering": {"r²SCAN": -0.399, "PBEsol": -0.389, "RPBE": -0.477}, "equal_mean_free_paths": {"r²SCAN": -0.357, "PBEsol": -0.358, "LAK": -0.35, "HSE06": -0.375}, "equal_relaxation_times": {"r²SCAN": -0.452, "PBEsol": -0.453, "LAK": -0.444, "HSE06": -0.472}}, "transverse_magnetoresistance_at_100_T_nm_percent": {"r²SCAN": 0.027, "PBEsol": 0.027, "LAK": 0.027, "HSE06": 0.028}}, "structure_in_r²SCAN": {"conventional_cell": {"lengths_A": [6.39, 6.39, 6.39], "angles_deg": [90.0, 90.0, 90.0]}, "primitive_vectors_A": [[6.39, 0.0, 0.0], [0.0, 6.39, 0.0], [0.0, 0.0, 6.39]], "fractional_sites": [["Pd", 0.2516, 0.2516, 0.2516], ["Pd", 0.2484, 0.7484, 0.7516], ["Pd", 0.7484, 0.7516, 0.2484], ["Pd", 0.7516, 0.2484, 0.7484], ["Sb", 0.6284, 0.6284, 0.6284], ["Sb", 0.8716, 0.3716, 0.1284], ["Sb", 0.3716, 0.1284, 0.8716], ["Sb", 0.1284, 0.8716, 0.3716], ["Se", 0.8673, 0.8673, 0.8673], ["Se", 0.6327, 0.1327, 0.3673], ["Se", 0.1327, 0.3673, 0.6327], ["Se", 0.3673, 0.6327, 0.1327]]}, "notes_on_the_results": {"doubts": ["In HSE06 the program warned of a possible lower state, with a gap or unpaired spins, though true metals can get that warning too. None was searched for.", "The mean Hall coefficient's sign depends on the scattering: r²SCAN's for equal paths is the opposite of that for equal times, and so may be wrong."]}, "run_times": ["r²SCAN relaxation of the crystal, with a search for lower electronic states, in our DFT code (12 atoms): 162 s on 32 vCPUs (Intel Xeon).", "r²SCAN Fermi sheets at 295 K, with their orbits in a magnetic field, in our DFT code (12 atoms): 80 s on 16 vCPUs (Intel Xeon).", "r²SCAN Fermi sheets at 0 K, with their orbits in a magnetic field, in our DFT code, 2 runs (12 atoms): 21 to 37 s each on 16 vCPUs (AMD EPYC).", "PBEsol Fermi sheets at 295 K, with their orbits in a magnetic field, in our DFT code (12 atoms): 51 s on 16 vCPUs (Intel Xeon).", "LAK Fermi sheets at 295 K, with their orbits in a magnetic field, in our DFT code (12 atoms): 113 s on 16 vCPUs (Intel Xeon).", "HSE06 Fermi sheets at 295 K, with their orbits in a magnetic field, in our DFT code (12 atoms): 94 s on 16 vCPUs (AMD EPYC).", "r²SCAN with spin–orbit coupling Fermi sheets at 295 K, with their orbits in a magnetic field, in our DFT code, in which at least one calculation stopped for want of memory: 214 s on 16 vCPUs (AMD EPYC).", "r²SCAN with spin–orbit coupling Fermi sheets at 295 K, with their orbits in a magnetic field, in our DFT code (12 atoms): 76 s on 16 vCPUs (AMD EPYC).", "r²SCAN with spin–orbit coupling Fermi sheets at 295 K, for the sum over their triangles, in our DFT code (12 atoms): 164 s on 16 vCPUs (AMD EPYC)."]}